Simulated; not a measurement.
{"formula": "Na2V(CO3)(PO4)", "space_group": "P2_1", "property": "band gap", "method": {"name": "HSE06, without phonons or spin–orbit coupling", "program": "dft", "known_error": "In our tests on seven magnetic oxides of Ti or V, HSE06's gap was 0.9 to 2.2 eV wider than the measured one."}, "notes": ["The least direct gap is taken within one spin.", "Excitations within a partly filled d shell can absorb light far below this gap.", "Coordinates of k are in the reciprocal axes of the conventional cell.", "The remaining notes are on the crystal's structure and ground state.", "r²SCAN+U can choose the wrong magnetic order, or give one to a crystal that really has none."], "caution": "The crystal's structure or ground state is in some doubt; see the notes after the results.", "structure": {"cell": {"a": 5.186, "b": 6.395, "c": 8.935, "beta": 91.69}, "sites": [["Na", "2a", 0.2198, 0, 0.0834], ["Na", "2a", 0.2564, 0.2564, 0.7291], ["V", "2a", 0.2148, 0.4688, 0.3381], ["C", "2a", 0.2904, 0.4776, 0.0683], ["P", "2a", 0.2834, 0.9752, 0.424], ["O", "2a", 0.0583, 0.477, 0.121], ["O", "2a", 0.1223, 0.9857, 0.5644], ["O", "2a", 0.2089, 0.7861, 0.3234], ["O", "2a", 0.2297, 0.1652, 0.3207], ["O", "2a", 0.332, 0.459, 0.9314], ["O", "2a", 0.4291, 0.4614, 0.5328], ["O", "2a", 0.4742, 0.4932, 0.1702]], "relaxed_in": "r²SCAN+U (U = 1 eV on V)", "starting_structure": "a calculated one from the Materials Project"}, "values": {"band_gap_eV": 3.28, "gap_type": "indirect", "valence_top_at": "zone-boundary point k = (0, 0, 0.5)", "conduction_bottom_at": "zone-boundary point k = (0.5, 0.5, 0)", "least_direct_gap_eV": 3.43, "least_direct_gap_at": "zone-boundary point k = (0, 0, 0.5)", "sizes_of_the_largest_moments_within_atomic_spheres_μB": {"V": 1.54}}, "ground_state": {"method": "r²SCAN+U", "program": "dft", "energy_above_hull_meV_per_atom": 18, "band_gap_eV": 1.64, "magnetic_order": "ferromagnetic", "kind_of_order_is_decided_in_this_method": false}, "notes_on_the_results": {"notes": ["Both edges belong to the majority spin.", "The remaining notes are on the crystal's structure and ground state.", "Another structure of this formula, one from the Materials Project in space group P2_1/m, lies 9 meV per atom below the crystal.", "The magnetic order is undecided, since the lowest states are too close to rank with confidence."]}, "run_times": {"this_property": ["HSE06 single point with band energies (24 atoms, 24 k-points, bands at 4 k-points, spin-polarised): 1.7 min on 16 vCPUs (Intel Xeon)."]}}